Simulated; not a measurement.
{"formula": "NbPt5Al", "space_group": "P4/mmm", "property": "electric field gradients and quadrupole couplings", "method": {"name": "r²SCAN", "program": "dft", "known_error": "These runs use's own PAW data, which differ from the ground state's."}, "notes": ["The gradients are for atoms at rest. Vzz is the tensor's principal value of largest size. A coupling is the size of eQVzz/h, for the isotope's tabulated quadrupole moment Q (Stone, IAEA, INDC(NDS)-0833, 2021). A site's number counts its element's sites in the structure's order.", "Spin–orbit coupling is left out, which can move the gradients at and beside Pt. In our tests it moved some heavy elements' by next to nothing, and Bi's in Bi₂Se₃ by over half."], "caution": "Some of these results are doubtful; see the notes after them.", "values": {"sites": {"Nb": {"Vzz_1e21_V_per_m2": 1.1, "asymmetry": 0.0, "isotope": "93Nb", "quadrupole_coupling_size_MHz": 8.53, "highest_NQR_line_MHz": 1.42}, "Pt1": {"Vzz_1e21_V_per_m2": -6.24, "asymmetry": 0.0, "Vzz_axis": "along c"}, "Pt2": {"Vzz_1e21_V_per_m2": -14.0, "asymmetry": 0.1, "Vzz_axis": "at right angles to c"}, "Al": {"Vzz_1e21_V_per_m2": 0.25, "asymmetry": 0.0, "isotope": "27Al", "quadrupole_coupling_size_MHz": 0.876, "highest_NQR_line_MHz": 0.263}}}, "structure": {"cell": {"a": 3.999, "c": 6.935}, "sites": [["Nb", "1a", 0, 0, 0], ["Pt", "1c", 0.5, 0.5, 0], ["Pt", "4i", 0, 0.5, 0.2792], ["Al", "1d", 0.5, 0.5, 0.5]], "relaxed_in": "r²SCAN", "starting_structure": "a calculated one from the Alexandria database"}, "ground_state": {"method": "r²SCAN", "program": "dft", "energy_above_hull_meV_per_atom": 12, "magnetic_order": "none"}, "notes_on_the_results": {"notes": ["By Löwdin's projections in the DFT code, Pt1's d orbitals hold 8.96 electrons, and dxy + dx²−y² − (dxz + dyz)/2 − dz² is −0.05, with z along the axis of Vzz; Pt2's d orbitals hold 8.99 electrons, and dxy + dx²−y² − (dxz + dyz)/2 − dz² is 0.00, with z along the axis of Vzz. These counts move charge from anions to cations, so they compare only between sites with like neighbours, and to about 0.03 electron. A positive imbalance makes Vzz more positive, but uneven p orbitals, which aren't counted, often outweigh it.", "The gradient at Pt1 and Pt2 is what is left of large parts that cancel.", "At Nb and Al, a coarser mesh of k-points may change the gradient by up to a quarter, or by 0.04 × 10²¹ V/m² where it is small.", "We haven't compared a gradient at Pt1 and Pt2 with measurement, so the known error doesn't cover it."]}, "run_times": {"this_property": ["r²SCAN single point with electric field gradients (7 atoms, 3,584 k-points): 33 s on 4 vCPUs (Intel Xeon).", "r²SCAN single point with electric field gradients on a coarser k-mesh as a check (7 atoms, 1,690 k-points): 25 s on 4 vCPUs (Intel Xeon).", "r²SCAN single point (7 atoms, 810 k-points): 18 s on 4 vCPUs (AMD EPYC).", "Together these used 5.1 vCPU-minutes."]}}